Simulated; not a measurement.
{"formula": "PtZnIn", "space_group": "F-43m", "property": "relaxed structure and formation energy", "method": {"name": "r²SCAN", "program": "our DFT code", "known_error": "On alloys and other crystals with few anions or none in our tests, it missed measured formation enthalpies by 0.05 eV per atom and volumes by 1.5% on average. Its competing phases and elements may have used any of our builds. Put on one zero, their energies agreed within 0.13 meV per atom in nine of ten, but about one magnetic run in fifty ended in another state."}, "notes": ["A learned potential took the relaxation's first steps, and DFT finished it. No distortion of lower symmetry was looked for, except any that an order of spins or orbitals brings, so the crystal may be unstable against one.", "The values with spin–orbit coupling rest on a further run, with no atom moved. All the others leave it out. In our tests on six compounds, our DFT code and VASP differed by 0.01 eV per atom on average in the coupling's effect on the formation energy.", "The hull is built from a list of measured and predicted phases of these elements, in the same method. Most of those were relaxed by a learned potential and then loosely by DFT, which in a few left the potential's cell as it was.", "In our tests the cohesive energies of 22 transition metals missed by 0.4 eV per atom on average, and a compound carries its elements' errors in proportion.", "The states at the Fermi level are averaged over about 0.1 eV.", "The formation energy is relative to fcc Pt, hcp Zn and tetragonal In.", "Our list of phases has no other structure of this formula, so none was compared."], "values": {"formation_energy_eV_per_atom": -0.486, "energy_above_hull_meV_per_atom": 74, "cohesive_energy_eV_per_atom": 3.67, "band_gap_eV": 0.0, "states_at_fermi_level_per_eV_per_atom": 0.38, "unenhanced_sommerfeld_coefficient_mJ_per_K2_per_mol_of_atoms": 0.9, "density_g_per_cm3": 10.59, "volume_Å3_per_atom": 19.61, "magnetic_order": "none", "formation_energy_with_spin_orbit_eV_per_atom": -0.463, "band_gap_with_spin_orbit_eV": 0.0, "states_at_fermi_level_with_spin_orbit_per_eV_per_atom": 0.39, "dimensions_of_bonding": 3, "is_polar": false, "nearest_neighbours_Å": {"Pt–In": 2.67, "Pt–Zn": 2.67}, "neighbours": {"Pt": "4 Zn at 2.67 Å and 4 In at 2.67 Å", "Zn": "4 Pt at 2.67 Å and 6 In at 3.09 Å", "In": "4 Pt at 2.67 Å and 6 Zn at 3.09 Å"}, "lowest_mixture_of_other_formulas": [{"formula": "PtIn2", "space_group": "Fm-3m", "share_of_atoms": 0.5, "formation_energy_eV_per_atom": -0.608, "structure_is_from": "the Materials Project"}, {"formula": "PtZn2", "space_group": "Cmcm", "share_of_atoms": 0.5, "formation_energy_eV_per_atom": -0.512, "structure_is_from": "Alexandria"}], "energy_above_that_mixture_meV_per_atom": 74}, "structure": {"cell": {"a": 6.174}, "sites": [["Pt", "4a", 0, 0, 0], ["Zn", "4c", 0.25, 0.25, 0.25], ["In", "4d", 0.75, 0.75, 0.75]], "relaxed_in": "r²SCAN", "before_relaxation": {"source": "a calculated one from the Alexandria database", "space_group": "F-43m", "cell": {"a": 6.237}, "sites": [["Pt", "4a", 0, 0, 0], ["Zn", "4c", 0.25, 0.25, 0.25], ["In", "4d", 0.75, 0.75, 0.75]]}}, "notes_on_the_results": {"notes": ["No lower state came from starting with parallel spins."]}, "run_times": {"relaxation_and_ground_state": ["The learned potential PET-MAD, first guess at the structure, which DFT may not use (3 atoms): 9 s on 4 vCPUs (Intel Xeon).", "Our DFT code, r²SCAN single point, 4 runs (3 atoms): from 6 s (6×6×6 k-mesh, spin-polarised) to 8 s (8×8×8 k-mesh, spin-polarised, light settings) on 4 vCPUs (Intel Xeon), summing to 27 s.", "Our DFT code, r²SCAN relaxation, 2 runs (3 atoms, 4 steps): 9 s (9×9×9 k-mesh) and 20 s (15×15×15 k-mesh) on 4 vCPUs (Intel Xeon).", "Our DFT code, r²SCAN single point with band energies (3 atoms, 9×9×9 k-mesh, bands at 132 k-points): 12 s on 4 vCPUs (Intel Xeon).", "Our DFT code, r²SCAN single point with density of states (3 atoms, 13×13×13 k-mesh): 13 s on 4 vCPUs (Intel Xeon).", "Our DFT code, r²SCAN+SOC single point with density of states (3 atoms, 13×13×13 k-mesh): 29 s on 4 vCPUs (Intel Xeon).", "Together these used 7.9 vCPU-minutes."]}}